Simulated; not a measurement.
{"material": "GaN with Mg on 16.7% of the cation sites and Sn on 16.7% of the cation sites, stress-free", "series": ["GaN with 8 Mg on cation sites and 8 X on cation sites, in a cell of 48 formula units, stress-free: the element X changes", "GaN with 8 X on cation sites and 8 Sn on cation sites, in a cell of 48 formula units, stress-free: the element X changes", "GaN with n Mg on cation sites and n Sn on cation sites, in a cell of 48 formula units, stress-free: the number n changes"], "method": "Plane-wave PAW DFT in our DFT code, with static nuclei, in a neutral periodic cell of 48 formula units, Ga32Mg8Sn8N48. Structures were searched with the learned potential PET-MAD, which also proposed the steps, and relaxed on r²SCAN+rVV10's forces at the k-point (¼, ¼, ¼). Values in r²SCAN, PBEsol and LDA are each relaxed again in that functional, on its own lattice, and HSE06's are single points on the r²SCAN+rVV10 structures. Energies, gaps and charges are taken on four k-points that include Γ, after a search for lower electronic states, which also tries spin in the main method, and in the others if the gap is narrow. A gap is between the last filled and the first empty level there, a defect's included. The smooth cutoff is centred at 570 eV, or 510 eV in HSE06. The cell's size and c/a are free, and it keeps its hexagonal or cubic shape. The cations are in one fixed quasi-random arrangement. Coordinations are Hoppe's effective ones, with their weighted bond lengths. The layered structure is the wurtzite's own cell, relaxed with each column's mean buckling held at zero, so it needn't be a minimum. Rock salt and zinc blende have a quasi-random arrangement of their own. Two cells' levels are lined up by the mean electrostatic potential at their N atoms. There is no vibrational, surface or interface energy.", "known_errors": ["The checks against measurements give mean differences, for r²SCAN+rVV10 unless another method is named. Our marks were set beforehand. A value's is in brackets, and changes between compositions or stresses have to be within 50% of their size, with 80% going the right way.", "The lattice constant a, against AlScN and GaScN films: 0.8% off on 13 values (mark 1%); the changes are 31% off; 9 of 9 go the right way. This met our marks.", "The ratio c/a, against AlScN, AlBN, GaScN and ZnMgO films: 0.9% off on 20 values (mark 1.5%); the changes are 33% off; 12 of 12 go the right way. This met our marks.", "The HSE06 gap, against AlScN, AlBN, AlYN and ZnMgO films: 12% off on 13 values (mark 10%); the changes are 39% off; 7 of 8 go the right way. This missed our marks.", "The dopant's share past which rock salt is lower than wurtzite, against where it first appears in films: 33% off on 4 values (mark 25%). This missed our marks. It's 49% against 35 to 40% in AlScN, 37% against 58% in ZnMgO, and 19% against 30% in AlCrN.", "Other dopants weren't checked, nor the effects of vacancies or strain.", "VASP's r²SCAN+rVV10 differs by 1% on 7 energies (of 339 meV per formula unit on average).", "In undoped crystals, on 33 energies (of 350 meV per formula unit on average), the differences from the RPA are 3% for r²SCAN+rVV10, 5% for r²SCAN, 9% for PBEsol, 6% for LDA and 4% for HSE06.", "A doped cell's stress-free phases are searched twice, the second time harder. So a lower form may remain.", "Another quasi-random arrangement of the dopants changed 36 energies between phases by 5% on average, and 27 meV per formula unit at most."], "energy_over_the_wurtzite_phase_meV_per_formula_unit": {"layered hexagonal (held flat)": {"r²SCAN+rVV10": 344.2, "r²SCAN": 353.0, "PBEsol": 329.5, "LDA": 339.8, "HSE06": 352.7, "methods_agree_on_the_sign": "yes"}, "rock salt": {"r²SCAN+rVV10": 552.4, "r²SCAN": 606.4, "PBEsol": 532.2, "LDA": 538.2, "HSE06": 621.0, "methods_agree_on_the_sign": "yes"}, "zinc blende": {"r²SCAN+rVV10": 3.5, "r²SCAN": 3.9, "PBEsol": 2.0, "LDA": 0.6, "HSE06": 8.0, "methods_agree_on_the_sign": "too close to tell"}}, "lowest_of_these": {"r²SCAN+rVV10": "wurtzite", "r²SCAN": "wurtzite", "PBEsol": "wurtzite or zinc blende (within 2 meV)", "LDA": "wurtzite or zinc blende (within 2 meV)", "HSE06": "wurtzite"}, "changes": {"from": "GaN, stress-free", "the layered hexagonal (held flat) phase's energy over the wurtzite phase's, in meV per formula unit": {"r²SCAN+rVV10": -146.0, "r²SCAN": -142.4, "PBEsol": -138.6, "LDA": -147.2, "HSE06": -137.0, "methods_agree_on_the_sign": "yes"}, "the rock salt phase's energy over the wurtzite phase's, in meV per formula unit": {"r²SCAN+rVV10": -338.9, "r²SCAN": -340.7, "PBEsol": -328.3, "LDA": -342.4, "HSE06": -334.1, "methods_agree_on_the_sign": "yes"}, "the zinc blende phase's energy over the wurtzite phase's, in meV per formula unit": {"r²SCAN+rVV10": -10.2, "r²SCAN": -10.1, "PBEsol": -9.6, "LDA": -10.2, "HSE06": -10.9, "methods_agree_on_the_sign": "yes"}, "the wurtzite phase's gap, in eV": {"r²SCAN+rVV10": -1.24, "r²SCAN": -1.23, "PBEsol": -1.18, "LDA": -1.29, "HSE06": -1.31, "methods_agree_on_the_sign": "yes"}, "the wurtzite phase's last filled and first empty levels, in eV": {"HSE06": [0.32, -0.99]}}, "phases": {"wurtzite": {"search": "PET-MAD relaxed 51 starts, of which 51 kept this phase, and r²SCAN+rVV10 refined 2.", "r²SCAN+rVV10": {"a_A": 3.259, "c_A": 5.271, "c_over_a": 1.617, "mean_u": 0.3786, "least_and_most_buckling_of_a_column_A": [0.53, 0.71], "volume_per_cation_site_A3": 24.24, "by_element": {"Ga": {"coordination": 3.9, "bond_A": 1.954, "bader_charge_e": 1.65}, "Mg": {"coordination": 4.0, "bond_A": 2.054, "bader_charge_e": 1.7}, "Sn": {"coordination": 4.0, "bond_A": 2.054, "bader_charge_e": 2.02}, "N": {"coordination": 3.9, "bond_A": 1.984, "bader_charge_e": -1.72}}}, "r²SCAN": {"a_A": 3.267, "c_A": 5.283}, "PBEsol": {"a_A": 3.265, "c_A": 5.284}, "LDA": {"a_A": 3.235, "c_A": 5.237}, "gap_eV": {"r²SCAN+rVV10": 1.13, "r²SCAN": 1.13, "PBEsol": 0.71, "LDA": 0.84, "HSE06": 1.95}}, "layered hexagonal (held flat)": {"r²SCAN+rVV10": {"a_A": 3.41, "c_A": 4.649, "c_over_a": 1.363, "mean_u": 0.5, "least_and_most_buckling_of_a_column_A": [0.0, 0.0], "volume_per_cation_site_A3": 23.41, "by_element": {"Ga": {"coordination": 3.7, "bond_A": 1.966, "bader_charge_e": 1.69}, "Mg": {"coordination": 4.2, "bond_A": 2.098, "bader_charge_e": 1.71}, "Sn": {"coordination": 4.5, "bond_A": 2.091, "bader_charge_e": 2.12}, "N": {"coordination": 3.9, "bond_A": 2.006, "bader_charge_e": -1.76}}}, "r²SCAN": {"a_A": 3.412, "c_A": 4.683}, "PBEsol": {"a_A": 3.417, "c_A": 4.667}, "LDA": {"a_A": 3.387, "c_A": 4.62}, "gap_eV": {"r²SCAN+rVV10": 0.97, "r²SCAN": 0.95, "PBEsol": 0.54, "LDA": 0.72, "HSE06": 1.74}, "last_filled_and_first_empty_levels'_shifts_from_the_wurtzite_phase_eV": {"HSE06": [0.34, 0.13]}}, "rock salt": {"search": "PET-MAD relaxed 51 starts, of which 51 kept this phase, and r²SCAN+rVV10 refined 3.", "r²SCAN+rVV10": {"a_A": 4.3, "volume_per_cation_site_A3": 19.87, "by_element": {"Ga": {"coordination": 5.8, "bond_A": 2.121, "bader_charge_e": 1.73}, "Sn": {"coordination": 6.0, "bond_A": 2.164, "bader_charge_e": 2.22}, "Mg": {"coordination": 5.9, "bond_A": 2.201, "bader_charge_e": 1.72}, "N": {"coordination": 5.8, "bond_A": 2.141, "bader_charge_e": -1.81}}}, "r²SCAN": {"a_A": 4.311}, "PBEsol": {"a_A": 4.315}, "LDA": {"a_A": 4.275}, "gap_eV": {"r²SCAN+rVV10": 1.45, "r²SCAN": 1.5, "PBEsol": 1.09, "LDA": 1.08, "HSE06": 2.15}, "last_filled_and_first_empty_levels'_shifts_from_the_wurtzite_phase_eV": {"HSE06": [-0.24, -0.05]}}, "zinc blende": {"search": "PET-MAD relaxed 51 starts, of which 51 kept this phase, and r²SCAN+rVV10 refined 2.", "r²SCAN+rVV10": {"a_A": 4.594, "volume_per_cation_site_A3": 24.24, "by_element": {"Ga": {"coordination": 4.0, "bond_A": 1.954, "bader_charge_e": 1.64}, "Sn": {"coordination": 4.0, "bond_A": 2.058, "bader_charge_e": 1.99}, "Mg": {"coordination": 4.0, "bond_A": 2.053, "bader_charge_e": 1.69}, "N": {"coordination": 3.9, "bond_A": 1.985, "bader_charge_e": -1.71}}}, "r²SCAN": {"a_A": 4.604}, "PBEsol": {"a_A": 4.604}, "LDA": {"a_A": 4.561}, "gap_eV": {"r²SCAN+rVV10": 1.38, "r²SCAN": 1.38, "PBEsol": 0.94, "LDA": 1.1, "HSE06": 2.21}, "last_filled_and_first_empty_levels'_shifts_from_the_wurtzite_phase_eV": {"HSE06": [-0.29, -0.03]}}}, "r²SCAN+rVV10_structure_of_the_wurtzite_phase": {"cell_A": [[9.778, 0.0, 0.0], [0.0, 11.29, 0.0], [0.0, 0.0, 10.542]], "fractional_positions": {"Ga": "0.9931 0.0038 0.9960; 0.1674 0.2414 0.0016; 0.0038 0.1618 0.2489; 0.9959 0.0045 0.5016; 0.1634 0.2478 0.5025; 0.0002 0.1678 0.7482; 0.1657 0.4101 0.7480; 0.9953 0.6712 0.2561; 0.1652 0.9285 0.2502; 0.9982 0.4969 0.5104; 0.9934 0.6671 0.7461; 0.1675 0.9263 0.7490; 0.3286 0.1651 0.2548; 0.4999 0.4101 0.2518; 0.5030 0.2439 0.5046; 0.3367 0.4971 0.9993; 0.5054 0.7531 0.9878; 0.5028 0.9266 0.2541; 0.5103 0.7594 0.5100; 0.4978 0.9158 0.7505; 0.8328 0.2423 0.9930; 0.6670 0.1587 0.2542; 0.6678 0.9982 0.5023; 0.8330 0.2434 0.5051; 0.6653 0.1641 0.7432; 0.8293 0.4132 0.7451; 0.6617 0.5019 0.9915; 0.8336 0.9231 0.2528; 0.6696 0.5003 0.5104; 0.8314 0.7556 0.5068; 0.6685 0.6678 0.7505; 0.8350 0.9216 0.7521", "Mg": "0.1678 0.4084 0.2498; 0.3375 0.0003 0.9981; 0.3378 0.0048 0.4978; 0.3333 0.1627 0.7418; 0.5031 0.4132 0.7482; 0.3380 0.6676 0.7543; 0.6678 0.9957 0.9947; 0.8285 0.7582 0.9931", "Sn": "0.9991 0.4963 0.9938; 0.1642 0.7580 0.9914; 0.1622 0.7591 0.5081; 0.4987 0.2471 0.9966; 0.3352 0.6672 0.2427; 0.3324 0.4915 0.5068; 0.8345 0.4096 0.2536; 0.6714 0.6717 0.2507", "N": "0.9979 0.0000 0.1862; 0.1641 0.2402 0.1858; 0.9971 0.1676 0.4355; 0.1549 0.4157 0.4427; 0.9995 0.0039 0.6856; 0.1561 0.2519 0.6851; 0.0000 0.1700 0.9362; 0.1735 0.4107 0.9394; 0.9986 0.5083 0.1909; 0.1580 0.7555 0.1941; 0.9928 0.6619 0.4422; 0.1564 0.9236 0.4333; 0.9973 0.4993 0.6958; 0.1572 0.7538 0.7005; 0.9970 0.6653 0.9314; 0.1582 0.9268 0.9354; 0.3347 0.9999 0.1990; 0.5029 0.2469 0.1969; 0.3323 0.1810 0.4374; 0.5113 0.4161 0.4369; 0.3332 0.9883 0.6888; 0.5091 0.2455 0.6833; 0.3267 0.1699 0.9376; 0.4996 0.4216 0.9444; 0.3410 0.4942 0.1888; 0.5033 0.7599 0.1826; 0.3400 0.6708 0.4417; 0.5109 0.9126 0.4363; 0.3251 0.4963 0.6964; 0.5101 0.7502 0.6882; 0.3366 0.6626 0.9541; 0.5000 0.9086 0.9327; 0.6688 0.9998 0.1938; 0.8333 0.2407 0.1839; 0.6697 0.1652 0.4386; 0.8330 0.4143 0.4486; 0.6689 0.9986 0.6869; 0.8339 0.2489 0.6887; 0.6719 0.1692 0.9305; 0.8244 0.4107 0.9373; 0.6626 0.4967 0.1852; 0.8418 0.7572 0.1925; 0.6695 0.6648 0.4462; 0.8350 0.9168 0.4404; 0.6755 0.5049 0.6897; 0.8336 0.7530 0.6899; 0.6625 0.6613 0.9377; 0.8416 0.9232 0.9313"}}, "run_times": ["one phase's search with PET-MAD, and its r²SCAN+rVV10 relaxations in our DFT code, 6 runs (96 atoms): 100 to 204 s each on 8 vCPUs (AMD EPYC, AMD EPYC 9755).", "one route's r²SCAN+rVV10 relaxations and elastic bands in our DFT code, with starts and steps from PET-MAD (96 atoms): 684 s on 8 vCPUs (AMD EPYC 9755).", "r²SCAN+rVV10 single points in our DFT code, with a search for lower electronic states and Bader charges (96 atoms): 997 s on 8 vCPUs (AMD EPYC 9755).", "the phases, bands and saddle relaxed again in r²SCAN, in our DFT code, with steps from PET-MAD (96 atoms): 868 s on 8 vCPUs (AMD EPYC 9755).", "r²SCAN single points in our DFT code, with a search for lower electronic states (96 atoms): 194 s on 8 vCPUs (AMD EPYC 9755).", "the phases, bands and saddle relaxed again in PBEsol, in our DFT code, with steps from PET-MAD (96 atoms): 418 s on 8 vCPUs (AMD EPYC 9755).", "PBEsol single points in our DFT code, with a search for lower electronic states (96 atoms): 444 s on 8 vCPUs (AMD EPYC 9755).", "the phases, bands and saddle relaxed again in LDA, in our DFT code, with steps from PET-MAD (96 atoms): 629 s on 8 vCPUs (AMD EPYC 9755).", "LDA single points in our DFT code, with a search for lower electronic states (96 atoms): 137 s on 8 vCPUs (AMD EPYC 9755).", "HSE06 single points in our DFT code, with a search for lower electronic states (96 atoms): 132 s on one H100."]}